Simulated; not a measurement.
{"formula": "K2Tl2CrCl6", "space_group": "C2/m", "property": "effective masses", "method": {"name": "r²SCAN+U+rVV10 without spin–orbit coupling or phonons, as the bare bands' conductivity masses, averaged over each edge's carriers at 300 K", "program": "The DFT code and BoltzTraP2 26.3.1"}, "notes": ["A carrier's mass is the harmonic mean over directions.", "The distance to the next band is the least at one k-point, among the states within 0.1 eV of the edge.", "A density-of-states mass is that of one band with both spins which would hold as many carriers.", "Spin–orbit coupling on its heavy atoms can change the masses markedly.", "The moments are held in their order, which a real crystal may have lost at 300 K. Another order, even of nearly the same energy, can halve or double a heavy mass.", "Values are capped at 50 mₑ. A heavier mass is only rough, and the interpolation's noise can make it far too light.", "These masses can depend strongly on the U, and with the same U two codes differed by a quarter in one of our tests. Real carriers in such a crystal may hop as small polarons, which are left out.", "Coordinates of k are in the reciprocal axes of the conventional cell.", "The remaining notes are on the crystal's structure and ground state.", "In our tests on five chlorides and bromides, the gap in r²SCAN with a U was up to 1.5 eV too narrow.", "r²SCAN+U+rVV10 can choose the wrong magnetic order, or give one to a crystal that really has none."], "caution": "Some of these results are doubtful; see the notes after them.", "values": {"electron_mass_mₑ": 2.0, "electron_masses_by_direction_mₑ": {"along [101]": 1.1, "along b": 2.4, "along [10−1]": 7.1}, "electron_density_of_states_mass_mₑ": 2.1, "effective_density_of_conduction_states_at_300_K_per_cm3": 7.8e+19, "conduction_bottom_at": "near k = (0, 0.4, 0)", "distance_to_the_next_conduction_band_of_its_spin_eV": 0.93, "distance_to_the_conduction_bottom_of_the_other_spin_eV": 0.89, "hole_mass_mₑ": 33, "hole_masses_by_direction_mₑ": {"at 17° from the normal to the ab plane": 16, "along b": "over 50", "at 17° from a": "over 50"}, "hole_density_of_states_mass_mₑ": 10, "effective_density_of_valence_states_at_300_K_per_cm3": 8.5e+20, "valence_top_at": "zone-boundary point k = (0, 1, 0)", "distance_to_the_next_valence_band_of_its_spin_eV": 0.68, "distance_to_the_valence_top_of_the_other_spin_eV": 1.64}, "structure": {"cell": {"a": 7.668, "b": 12.214, "c": 7.417, "beta": 108.34}, "sites": [["K", "4g", 0, 0.345, 0], ["Tl", "4h", 0, 0.1817, 0.5], ["Cr", "2a", 0, 0, 0], ["Cl", "4i", 0.2144, 0, 0.7398], ["Cl", "8j", 0.1985, 0.1386, 0.1939]], "relaxed_in": "r²SCAN+U+rVV10 (U = 1 eV on Cr)", "starting_structure": "a calculated one from the Alexandria database"}, "ground_state": {"method": "r²SCAN+U+rVV10", "program": "dft", "energy_above_hull_meV_per_atom": 56, "magnetic_order": "ferromagnetic", "kind_of_order_is_decided_in_this_method": false}, "notes_on_the_results": {"notes": ["Holes, whose edge lies at the zone-boundary point k = (0, 1, 0): 16.4 mₑ at 17° from the normal to the ab plane, 55 along b and 76 at 17° from a, with a harmonic mean of 32.5. Their density-of-states mass, that of one band with both spins which would hold as many carriers as all their valleys do, is 10.4 mₑ. At the edge's own wavevector, the next band of its spin lies 0.83 eV lower. Among the states within 0.1 eV of the edge, that vertical distance falls to about 0.68 eV. The other spin's edge lies about 1.64 eV lower.", "The gap of these bands, 1.65 eV, is well under HSE06's, 3.14, but HSE06 can overstate the gaps of such compounds, so either may be the nearer.", "The remaining notes are on the crystal's structure and ground state.", "The magnetic order is undecided, since the lowest states are too close to rank with confidence. The spins lie 7.2 Å or more apart and hardly couple, so they would be paramagnetic at all but the lowest temperatures.", "The gap depends on the order: in r²SCAN+U+rVV10 and on the same k-points, another state, with opposed spins and no net moment, has a gap that is 0.14 eV wider."], "on_the_method": {"known_error": "We have no test on magnets or on bands as narrow as its holes', whose masses depend strongly on the functional and the U, and whose real carriers often hop as small polarons."}}, "run_times": {"this_property": ["r²SCAN+U+rVV10 single point with band energies, 5 runs (11 atoms, 150 k-points, spin-polarised): from 17 s (bands at 55 k-points) to 43 s (bands at 298 k-points) on 16 vCPUs (Intel Xeon), summing to 2.6 min.", "BoltzTraP2, band interpolation and Boltzmann transport (11 atoms, 2 bands, 546 irreducible k-points): 4 s on 4 vCPUs (Intel Xeon).", "Together these used 41 vCPU-minutes."]}}